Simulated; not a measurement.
{"formula": "KF·4H2O", "space_group": "P2_1/c", "property": "band gap under pressure", "method": {"name": "r²SCAN+rVV10, from cells of slightly less and more volume with the shape and atoms relaxed, at 0 K", "program": "dft", "known_error": "In our tests of r²SCAN on nine mostly stiff crystals without moments, the gap's dE/d ln V was on average 1.0 eV from the measured one and its dE/dP 7 meV per GPa, though a soft crystal's error per GPa can be many times that."}, "notes": ["Its molecules, chains or layers are only weakly bound to one another, so the modulus, and any slope per GPa, is rough.", "The remaining notes are on the crystal's structure and ground state.", "The gap in r²SCAN+rVV10 is typically 20 to 30% too narrow, by our tests."], "caution": "Some of these results are doubtful; see the notes after them.", "values": {"gap_slope_with_pressure_meV_per_GPa": 57.2, "gap_slope_with_log_volume_eV": -1.28, "least_direct_gap_slope_with_log_volume_eV": -0.86, "hydrostatic_bulk_modulus_GPa": 22.4}, "structure": {"cell": {"a": 6.69, "b": 13.091, "c": 6.545, "beta": 90.5}, "sites": [["K", "4e", 0.1644, 0.1307, 0.5002], ["O", "4e", 0.0458, 0.1745, 0.108], ["O", "4e", 0.2143, 0.5691, 0.8885], ["O", "4e", 0.3016, 0.062, 0.8725], ["O", "4e", 0.4631, 0.6856, 0.1373], ["H", "4e", 0.0907, 0.6614, 0.4375], ["H", "4e", 0.1299, 0.1304, 0.0231], ["H", "4e", 0.2524, 0.5887, 0.7508], ["H", "4e", 0.3079, 0.6063, 0.9774], ["H", "4e", 0.304, 0.5097, 0.4141], ["H", "4e", 0.4334, 0.088, 0.9122], ["H", "4e", 0.4088, 0.7469, 0.6048], ["H", "4e", 0.4182, 0.6693, 0.2753], ["F", "4e", 0.337, 0.6314, 0.5098]], "relaxed_in": "r²SCAN+rVV10", "starting_structure": "a measured one from the Crystallography Open Database"}, "ground_state": {"method": "r²SCAN+rVV10", "program": "dft", "energy_above_hull_meV_per_atom": 0, "band_gap_eV": 5.83, "magnetic_order": "none"}, "notes_on_the_results": {"notes": ["With 2% less and more volume (steps of 0.02 in ln V), and the shape and atoms relaxed, the pressure changes by +0.46 and −0.44 GPa, which is a bulk modulus of 22.4 GPa. Each 1% of volume changes a by 0.34%, b by 0.37% and c by 0.28%, and the angles too.", "The r²SCAN+rVV10 gap changes by +27 meV when squeezed and by −25 meV when stretched, so dE/d ln V is −1.28 eV and dE/dP is 57.2 meV per GPa.", "The least direct gap changes by +17 meV when squeezed and by −17 meV when stretched, so its dE/d ln V is −0.86 eV and its dE/dP is 38.5 meV per GPa.", "A slope of under 1 eV in the volume is within the method's error, so even its sign is unsure."]}, "run_times": {"this_property": ["r²SCAN+rVV10 relaxation in a fixed cell, 7 runs (56 atoms, 64 k-points): from 18 s (1 step) to 36 s (6 steps) on 16 vCPUs (AMD EPYC), summing to 3.2 min.", "r²SCAN+rVV10 single point with band energies, 3 runs (56 atoms, 16 k-points): from 12 s (bands at 34 k-points) to 15 s (bands at 40 k-points) on 16 vCPUs (AMD EPYC), summing to 41 s.", "Together these used 63 vCPU-minutes."]}}